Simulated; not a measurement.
{"material": "CuPd(110) on In₂O₃(01−12) (corundum structure)", "family": "metal films on oxides and halides", "design": {"metal": "CuPd(110)", "substrate": "rh-In2O3(01-12)"}, "interface": "CuPd(110) on In₂O₃(01−12) (corundum structure)", "metal_structure": "caesium chloride", "model": "A clean film on a clean face, at 0 K. It is strained to a common cell with at least six of its atoms to a layer, and never to a smaller one or a multiple of that, even where the two lattices match, so it usually meets the face at many different sites. The work of adhesion is the work to part them, or twice the metal's surface energy if that is less. The contact angle follows from it by the Young–Dupré equation.", "method": "r²SCAN+rVV10 with PAW at 450 eV, in the DFT code. The learned potential PET-MAD searched for the face's reconstruction and the film's placing, and DFT relaxed the lowest that it found, with the ceramic's lower half held and the film's outer layers rigid. There is no dipole correction. Each material's crystal and surface energy, and an insulator's band edges, were calculated once beforehand, and aren't among this design's timed runs.", "check_against_measurements": {"summary": "The work of adhesion was compared with published wetting, mostly read at second hand (Harding 1970, Ogino 1973, Li 1992, Gladkikh 2015, and others). Nearly all is of liquid drops, whose works were divided by 0.78, the median ratio of the liquids' measured tensions to the calculated surface energies. On 46 pairs, changes were 0.73 J/m² off, against 0.84 for predicting none, but changes of substrate alone were no better than predicting none, and Fe, Co and Ni on silica came out about 1 J/m² too low. So the least change is supported only for a change of metal. A single contact angle, fitted to all pairs, does better, at 0.60. Pairs that reacted in the laboratory were left out, though some are allowed here, such as Ti on MgO. The angle was not scored, and the height and the barrier are unchecked. Three pairs that were found later, on Y₂O₃ and BaTiO₃, were missed by 0.4 to 0.6 J/m², and leave those figures nearly as they are. Only 16 of the listed crystals were compared, so the rest are unchecked, as are films of Sb, Bi and compounds.", "properties": {"work of adhesion": {"bar": "missed, with an error in a change of 0.73 J/m² where at most 0.45 was allowed, and 73% of signs right where 80% were needed", "least_change_taken_as_resolved": "0.8 J/m²"}}, "failed": {"a work of adhesion's change between two substrates": "an error in a change of 0.68 J/m², against a bar of 0.45 and 0.60 for predicting no change"}}, "warnings": ["A barrier below about 1 eV may be no barrier at all, since r²SCAN's Fermi level stops near its own conduction edge, which lies up to 0.8 eV below HSE06's.", "The film is perfectly ordered, and none of its elements is let gather at a face. Its contact angle is only formal."], "work_of_adhesion_J_per_m2": 1.75, "work_to_part_J_per_m2": 1.75, "work_to_part_before_sides_relax_J_per_m2": 2.12, "work_to_part_by_PET_MAD_J_per_m2": 1.29, "contact_angle_degrees": 96, "metal_surface_energy_J_per_m2": 1.95, "ceramic_surface_energy_mean_of_both_faces_J_per_m2": 1.52, "first_layer_above_highest_ceramic_atom_angstrom": 2.01, "first_layer_to_nearest_ceramic_atom": {"Cu–O": {"least_angstrom": 1.97, "mean_angstrom": 2.5}, "Cu–In": {"least_angstrom": 2.72, "mean_angstrom": 2.87}, "Pd–O": {"least_angstrom": 2.28, "mean_angstrom": 2.8}, "Pd–In": {"least_angstrom": 2.64, "mean_angstrom": 2.87}}, "in_the_top_angstrom_of_a_cell_of_the_bare_face": "2 O and 2 In", "area_angstrom2": 95.3, "film_principal_strains": [-0.017, -0.0259], "angle_as_laid_between_film_shortest_in_plane_bond_and_face_shortest_repeat_degrees": 35.0, "k_mesh": [5, 2, 1], "electron_barrier_with_HSE06_edges_eV": 0.22, "ceramic_HSE06_gap_on_its_mesh_eV": 2.8, "barrier_range_over_the_middle_atoms_eV": 0.19, "barrier_definition": "The bulk's HSE06 conduction edge, lined up on the electrostatic potential at the slab's middle atoms, less the slab's r²SCAN+rVV10 Fermi level. The range is the span of those atoms' line-ups. That span is between single sites of a thin, relaxed slab, and isn't the mean's error. In 173 test designs the innermost atoms alone moved the mean by at most about 0.25 eV.", "bulk_HSE06_and_r2SCAN_edges_seconds_on_16_CPUs": 55, "crystals": ["CuPd is indexed in Pm-3m, with a = 2.966 Å, as DFT relaxed it. It started from the Crystallography Open Database's entry 9008813, which PET-MAD relaxed first."], "structure_relaxed_by_PET_MAD": {"cell_angstrom": [[0.0, 5.778, 0.0], [-16.492, 0.0, 0.0], [0.0, 0.0, 29.807]], "elements": ["O", "O", "O", "O", "O", "O", "In", "In", "In", "In", "In", "In", "O", "O", "O", "O", "O", "O", "In", "In", "In", "In", "In", "In", "O", "O", "O", "O", "O", "O", "O", "O", "O", "O", "O", "O", "In", "In", "In", "In", "In", "In", "O", "O", "O", "O", "O", "O", "In", "In", "In", "In", "In", "In", "O", "O", "O", "O", "O", "O", "O", "O", "O", "O", "O", "O", "In", "In", "In", "In", "In", "In", "O", "O", "O", "O", "O", "O", "In", "In", "In", "In", "In", "In", "O", "O", "O", "O", "O", "O", "Pd", "Pd", "Pd", "Pd", "Pd", "Pd", "Pd", "Pd", "Cu", "Cu", "Cu", "Cu", "Cu", "Cu", "Cu", "Cu", "Pd", "Pd", "Pd", "Pd", "Pd", "Pd", "Pd", "Pd", "Cu", "Cu", "Cu", "Cu", "Cu", "Cu", "Cu", "Cu", "Pd", "Pd", "Pd", "Pd", "Pd", "Pd", "Pd", "Pd", "Cu", "Cu", "Cu", "Cu", "Cu", "Cu", "Cu", "Cu", "Pd", "Pd", "Pd", "Pd", "Pd", "Pd", "Pd", "Pd", "Cu", "Cu", "Cu", "Cu", "Cu", "Cu", "Cu", "Cu"], "positions_angstrom": [[-9.067, 4.714, 5.5], [-3.57, 4.714, 5.5], [-14.564, 4.714, 5.5], [-10.177, 1.825, 5.5], [-4.679, 1.825, 5.5], [-15.674, 1.825, 5.5], [-8.369, 0.891, 5.866], [-2.872, 0.891, 5.866], [-13.867, 0.891, 5.866], [-10.874, 3.78, 5.866], [-5.377, 3.78, 5.866], [-16.372, 3.78, 5.866], [-6.613, 5.388, 6.536], [-1.116, 5.388, 6.536], [-12.11, 5.388, 6.536], [-7.133, 2.499, 6.536], [-1.636, 2.499, 6.536], [-12.63, 2.499, 6.536], [-8.23, 4.092, 7.462], [-2.733, 4.092, 7.462], [-13.728, 4.092, 7.462], [-11.013, 1.202, 7.462], [-5.516, 1.202, 7.462], [-0.019, 1.202, 7.462], [-9.07, 0.398, 7.88], [-3.573, 0.398, 7.88], [-14.567, 0.398, 7.88], [-10.173, 3.287, 7.88], [-4.676, 3.287, 7.88], [-15.671, 3.287, 7.88], [-6.321, 1.434, 9.427], [-0.824, 1.434, 9.427], [-11.818, 1.434, 9.427], [-7.424, 4.324, 9.427], [-1.926, 4.324, 9.427], [-12.921, 4.324, 9.427], [-10.994, 3.504, 9.801], [-5.497, 3.504, 9.801], [0.0, 3.504, 9.801], [-8.248, 0.615, 9.801], [-2.75, 0.615, 9.801], [-13.745, 0.615, 9.801], [-9.366, 2.204, 10.639], [-3.868, 2.204, 10.639], [-14.863, 2.204, 10.639], [-9.875, 5.093, 10.639], [-4.378, 5.093, 10.639], [-15.372, 5.093, 10.639], [-10.997, 0.906, 11.484], [-5.503, 0.897, 11.464], [-0.006, 0.896, 11.471], [-8.245, 3.785, 11.471], [-2.747, 3.787, 11.466], [-13.746, 3.795, 11.487], [-6.314, 2.958, 11.822], [-0.823, 2.962, 11.822], [-11.816, 2.972, 11.843], [-7.428, 0.072, 11.822], [-1.938, 0.069, 11.826], [-12.929, 0.082, 11.845], [-9.045, 4.012, 13.437], [-3.55, 3.992, 13.447], [-14.548, 4.018, 13.469], [-10.208, 1.131, 13.467], [-4.713, 1.103, 13.447], [-15.706, 1.125, 13.44], [-8.27, 0.31, 13.748], [-2.789, 0.293, 13.76], [-13.752, 0.354, 13.786], [-11.0, 3.247, 13.786], [-5.479, 3.184, 13.759], [0.003, 3.2, 13.754], [-6.614, 4.749, 14.624], [-1.157, 4.772, 14.621], [-12.134, 4.824, 14.687], [-7.115, 1.884, 14.617], [-1.654, 1.858, 14.624], [-12.626, 1.937, 14.686], [-8.215, 3.49, 15.474], [-2.735, 3.481, 15.469], [-13.778, 3.544, 15.509], [-10.983, 0.658, 15.504], [-5.541, 0.596, 15.468], [-16.539, 0.598, 15.465], [-9.017, 5.541, 15.791], [-3.638, 5.46, 15.858], [-14.584, 5.61, 15.795], [-10.176, 2.725, 15.797], [-4.638, 2.568, 15.843], [-15.757, 2.66, 15.807], [-14.481, 6.581, 17.843], [-10.458, 6.674, 18.11], [-6.3, 6.639, 18.025], [-18.59, 6.715, 17.871], [-14.507, 3.788, 18.093], [-10.412, 3.691, 17.822], [-6.357, 3.826, 17.876], [-18.606, 3.748, 18.046], [-16.596, 5.213, 17.953], [-12.421, 5.168, 17.877], [-8.417, 5.335, 17.653], [-4.152, 5.23, 17.756], [-16.508, 8.182, 17.636], [-12.499, 8.107, 17.88], [-8.331, 8.066, 17.954], [-4.276, 8.151, 17.76], [-16.635, 6.718, 19.993], [-12.448, 6.656, 20.062], [-8.388, 6.633, 20.066], [-4.257, 6.683, 19.973], [-16.599, 3.747, 20.059], [-12.542, 3.766, 20.074], [-8.346, 3.827, 19.982], [-4.234, 3.795, 19.977], [-14.575, 5.294, 20.106], [-10.45, 5.114, 20.05], [-6.285, 5.206, 20.102], [-18.666, 5.267, 20.076], [-14.538, 8.013, 20.05], [-10.412, 8.192, 20.105], [-6.318, 8.149, 20.071], [-18.7, 8.087, 20.102], [-14.582, 6.669, 22.21], [-10.458, 6.669, 22.21], [-6.336, 6.669, 22.21], [-18.704, 6.669, 22.21], [-14.582, 3.78, 22.21], [-10.458, 3.78, 22.21], [-6.336, 3.78, 22.21], [-18.704, 3.78, 22.21], [-16.643, 5.224, 22.21], [-12.52, 5.224, 22.21], [-8.397, 5.224, 22.21], [-4.274, 5.224, 22.21], [-16.643, 8.114, 22.21], [-12.52, 8.114, 22.21], [-8.397, 8.114, 22.21], [-4.274, 8.114, 22.21], [-16.643, 6.669, 24.307], [-12.52, 6.669, 24.307], [-8.397, 6.669, 24.307], [-4.274, 6.669, 24.307], [-16.643, 3.78, 24.307], [-12.52, 3.78, 24.307], [-8.397, 3.78, 24.307], [-4.274, 3.78, 24.307], [-14.582, 5.224, 24.307], [-10.458, 5.224, 24.307], [-6.336, 5.224, 24.307], [-18.704, 5.224, 24.307], [-14.582, 8.114, 24.307], [-10.458, 8.114, 24.307], [-6.336, 8.114, 24.307], [-18.704, 8.114, 24.307]]}, "structure_relaxed_by_DFT": {"cell_angstrom": [[0.0, 5.778, 0.0], [-16.492, 0.0, 0.0], [0.0, 0.0, 29.807]], "elements": ["O", "O", "O", "O", "O", "O", "In", "In", "In", "In", "In", "In", "O", "O", "O", "O", "O", "O", "In", "In", "In", "In", "In", "In", "O", "O", "O", "O", "O", "O", "O", "O", "O", "O", "O", "O", "In", "In", "In", "In", "In", "In", "O", "O", "O", "O", "O", "O", "In", "In", "In", "In", "In", "In", "O", "O", "O", "O", "O", "O", "O", "O", "O", "O", "O", "O", "In", "In", "In", "In", "In", "In", "O", "O", "O", "O", "O", "O", "In", "In", "In", "In", "In", "In", "O", "O", "O", "O", "O", "O", "Pd", "Pd", "Pd", "Pd", "Pd", "Pd", "Pd", "Pd", "Cu", "Cu", "Cu", "Cu", "Cu", "Cu", "Cu", "Cu", "Pd", "Pd", "Pd", "Pd", "Pd", "Pd", "Pd", "Pd", "Cu", "Cu", "Cu", "Cu", "Cu", "Cu", "Cu", "Cu", "Pd", "Pd", "Pd", "Pd", "Pd", "Pd", "Pd", "Pd", "Cu", "Cu", "Cu", "Cu", "Cu", "Cu", "Cu", "Cu", "Pd", "Pd", "Pd", "Pd", "Pd", "Pd", "Pd", "Pd", "Cu", "Cu", "Cu", "Cu", "Cu", "Cu", "Cu", "Cu"], "positions_angstrom": [[-9.067, 4.714, 5.5], [-3.57, 4.714, 5.5], [-14.564, 4.714, 5.5], [-10.177, 1.825, 5.5], [-4.679, 1.825, 5.5], [-15.674, 1.825, 5.5], [-8.369, 0.891, 5.866], [-2.872, 0.891, 5.866], [-13.867, 0.891, 5.866], [-10.874, 3.78, 5.866], [-5.377, 3.78, 5.866], [-16.372, 3.78, 5.866], [-6.613, 5.388, 6.536], [-1.116, 5.388, 6.536], [-12.11, 5.388, 6.536], [-7.133, 2.499, 6.536], [-1.636, 2.499, 6.536], [-12.63, 2.499, 6.536], [-8.23, 4.092, 7.462], [-2.733, 4.092, 7.462], [-13.728, 4.092, 7.462], [-11.013, 1.202, 7.462], [-5.516, 1.202, 7.462], [-0.019, 1.202, 7.462], [-9.07, 0.398, 7.88], [-3.573, 0.398, 7.88], [-14.567, 0.398, 7.88], [-10.173, 3.287, 7.88], [-4.676, 3.287, 7.88], [-15.671, 3.287, 7.88], [-6.321, 1.434, 9.427], [-0.824, 1.434, 9.427], [-11.818, 1.434, 9.427], [-7.424, 4.324, 9.427], [-1.926, 4.324, 9.427], [-12.921, 4.324, 9.427], [-10.994, 3.504, 9.801], [-5.497, 3.504, 9.801], [0.0, 3.504, 9.801], [-8.248, 0.615, 9.801], [-2.75, 0.615, 9.801], [-13.745, 0.615, 9.801], [-9.366, 2.204, 10.639], [-3.868, 2.204, 10.639], [-14.863, 2.204, 10.639], [-9.875, 5.093, 10.639], [-4.378, 5.093, 10.639], [-15.372, 5.093, 10.639], [-10.998, 0.906, 11.49], [-5.502, 0.9, 11.473], [-0.004, 0.899, 11.48], [-8.246, 3.788, 11.481], [-2.748, 3.79, 11.476], [-13.743, 3.795, 11.492], [-6.311, 2.967, 11.813], [-0.822, 2.971, 11.816], [-11.809, 2.979, 11.832], [-7.428, 0.081, 11.815], [-1.939, 0.078, 11.815], [-12.933, 0.089, 11.833], [-9.035, 4.019, 13.436], [-3.557, 4.013, 13.44], [-14.547, 4.017, 13.452], [-10.202, 1.13, 13.449], [-4.702, 1.119, 13.438], [-15.712, 1.131, 13.436], [-8.266, 0.314, 13.756], [-2.779, 0.31, 13.758], [-13.763, 0.353, 13.782], [-10.984, 3.244, 13.784], [-5.481, 3.199, 13.759], [0.008, 3.205, 13.759], [-6.607, 4.778, 14.602], [-1.151, 4.792, 14.597], [-12.127, 4.829, 14.651], [-7.113, 1.901, 14.595], [-1.653, 1.888, 14.6], [-12.627, 1.942, 14.65], [-8.195, 3.504, 15.501], [-2.727, 3.508, 15.47], [-13.758, 3.545, 15.504], [-10.995, 0.657, 15.494], [-5.536, 0.621, 15.468], [-16.553, 0.613, 15.49], [-9.025, 5.555, 15.785], [-3.613, 5.517, 15.851], [-14.59, 5.602, 15.758], [-10.161, 2.711, 15.763], [-4.649, 2.622, 15.821], [-15.747, 2.676, 15.797], [-14.501, 6.595, 17.811], [-10.469, 6.692, 18.072], [-6.299, 6.638, 18.001], [-18.592, 6.707, 17.809], [-14.507, 3.804, 18.054], [-10.417, 3.707, 17.794], [-6.374, 3.824, 17.825], [-18.621, 3.741, 18.028], [-16.608, 5.186, 17.931], [-12.433, 5.19, 17.866], [-8.431, 5.353, 17.652], [-4.162, 5.22, 17.742], [-16.512, 8.203, 17.628], [-12.507, 8.114, 17.868], [-8.342, 8.048, 17.931], [-4.286, 8.155, 17.738], [-16.623, 6.72, 19.932], [-12.448, 6.661, 20.02], [-8.371, 6.638, 20.024], [-4.25, 6.684, 19.936], [-16.598, 3.752, 20.021], [-12.524, 3.772, 20.026], [-8.337, 3.828, 19.931], [-4.223, 3.793, 19.947], [-14.565, 5.29, 20.058], [-10.44, 5.13, 20.004], [-6.272, 5.197, 20.051], [-18.656, 5.278, 20.022], [-14.527, 8.029, 20.004], [-10.401, 8.188, 20.06], [-6.31, 8.157, 20.019], [-18.69, 8.074, 20.054], [-14.572, 6.669, 22.151], [-10.449, 6.669, 22.151], [-6.326, 6.669, 22.151], [-18.695, 6.669, 22.151], [-14.572, 3.78, 22.151], [-10.449, 3.78, 22.151], [-6.326, 3.78, 22.151], [-18.695, 3.78, 22.151], [-16.633, 5.224, 22.151], [-12.51, 5.224, 22.151], [-8.387, 5.224, 22.151], [-4.264, 5.224, 22.151], [-16.633, 8.113, 22.151], [-12.51, 8.113, 22.151], [-8.387, 8.113, 22.151], [-4.264, 8.113, 22.151], [-16.633, 6.669, 24.248], [-12.51, 6.669, 24.248], [-8.387, 6.669, 24.248], [-4.264, 6.669, 24.248], [-16.633, 3.78, 24.248], [-12.51, 3.78, 24.248], [-8.387, 3.78, 24.248], [-4.264, 3.78, 24.248], [-14.572, 5.224, 24.248], [-10.449, 5.224, 24.248], [-6.326, 5.224, 24.248], [-18.695, 5.224, 24.248], [-14.572, 8.113, 24.248], [-10.449, 8.113, 24.248], [-6.326, 8.113, 24.248], [-18.695, 8.113, 24.248]]}, "run_times": ["search of a film's placings with PET-MAD (154 atoms): 127 s on 16 vCPUs (AMD EPYC).", "r²SCAN+rVV10 relaxation of a slab, 5 runs (64 to 154 atoms): 46 to 424 s each on 16 vCPUs (AMD EPYC, Intel Xeon).", "r²SCAN+rVV10 levels of a slab (154 atoms): 189 s on 16 vCPUs (AMD EPYC)."]}